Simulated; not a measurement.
{"series": "Ions by the loss of NMe2 from Ti(NH2)₃₋ₙ(NMe2)ₙ, in the gas", "what_changes": "the number of NH2 ligands that NMe2 replaces, n", "about": "These values are gathered from the members' own records, and the series may have further members that aren't given here. A pair of members is compared in the methods that have both. The methods disagree on it if two put it in opposite orders, each by more than any stated margin, and it's otherwise too close to tell if one is within that margin. Signs are counted likewise. A percentage is null where the mean size is within the margin. Agreement between methods doesn't show that they're right.", "quantities": [{"quantity": "the threshold at 0 K of dissociative attachment, with the electron on what is lost, in eV", "methods_and_checks": ["A threshold is the least energy that an electron has to bring for the parts at rest, with no barrier or resonance calculated, and a negative one means that the step gives out energy. Single points in PySCF, in a triple-zeta basis with diffuse functions (quadruple zeta for CCSD(T)), on ωB97X-D3(BJ) structures, with a shared spin–orbit shift and, unless the value is vertical, zero-point energy. A member may never have been made. Each ion has the lowest form that any start reached. Other isomers weren't searched for, and may lie lower. Thresholds of attachment aren't checked against measurements."], "members": [{"member": "e⁻ + Ti(NH2)2(NMe2) → Ti(NH2)2 + NMe2⁻", "ωB97M-V": 3.07, "PBE0-D3(BJ)": 3.09, "r²SCAN-D4": 3.11, "B2GP-PLYP-D3(BJ)": 3.2, "CCSD(T)": 3.35}, {"member": "e⁻ + Ti(NH2)(NMe2)2 → Ti(NH2)(NMe2) + NMe2⁻", "note": "Ti(NH2)(NMe2) keeps 1 imaginary mode, of up to 124i cm⁻¹, which pushing the atoms that way didn't remove.", "ωB97M-V": 3.07, "PBE0-D3(BJ)": 3.05, "r²SCAN-D4": 3.04, "B2GP-PLYP-D3(BJ)": 3.19}, {"member": "e⁻ + Ti(NMe2)3 → Ti(NMe2)2 + NMe2⁻", "ωB97M-V": 3.1, "PBE0-D3(BJ)": 3.04, "r²SCAN-D4": 3.01, "B2GP-PLYP-D3(BJ)": 3.2}], "agreement": {"margin": 0.05, "all methods": {"on_each_member's_sign": {"agree": 3, "disagree": 0}, "on_each_pair's_order": {"agree": 0, "disagree": 0, "too_close_to_tell": 3}}, "PBE0-D3(BJ) against ωB97M-V": {"on_each_member's_sign": {"agree": 3, "disagree": 0}, "on_each_pair's_order": {"agree": 0, "disagree": 0, "too_close_to_tell": 3}, "mean_difference": -0.02, "mean_absolute_difference_as_percent_of_the_mean_size": 1.1, "mean_absolute_difference_in_changes_between_members_as_percent_of_their_mean_size": null}, "r²SCAN-D4 against ωB97M-V": {"on_each_member's_sign": {"agree": 3, "disagree": 0}, "on_each_pair's_order": {"agree": 0, "disagree": 0, "too_close_to_tell": 3}, "mean_difference": -0.0267, "mean_absolute_difference_as_percent_of_the_mean_size": 1.7, "mean_absolute_difference_in_changes_between_members_as_percent_of_their_mean_size": null}, "B2GP-PLYP-D3(BJ) against ωB97M-V": {"on_each_member's_sign": {"agree": 3, "disagree": 0}, "on_each_pair's_order": {"agree": 0, "disagree": 0, "too_close_to_tell": 3}, "mean_difference": 0.117, "mean_absolute_difference_as_percent_of_the_mean_size": 3.8, "mean_absolute_difference_in_changes_between_members_as_percent_of_their_mean_size": null}}}, {"quantity": "the threshold at 0 K of dissociative ionisation, in eV", "methods_and_checks": ["A threshold is the least energy that an electron has to bring for the parts at rest, with no barrier or resonance calculated, and a negative one means that the step gives out energy. Single points in PySCF, in a triple-zeta basis with diffuse functions (quadruple zeta for CCSD(T)), on ωB97X-D3(BJ) structures, with a shared spin–orbit shift and, unless the value is vertical, zero-point energy. A member may never have been made. Each ion has the lowest form that any start reached. Other isomers weren't searched for, and may lie lower. The check that follows covers only the members that are marked as within it. On 16 measured thresholds of dissociative ionisation (of halomethanes, three hydrides and three carbonyls), ωB97M-V is off by a mean of 0.25 eV (2.1%), which passes the limit of 3% that was set beforehand, as do its trends."], "members": [{"member": "e⁻ + Ti(NH2)2(NMe2) → Ti(NH2)2⁺ + NMe2 + 2 e⁻", "note": "ωB97M-V is 0.39 eV from CCSD(T) for this value, so the main value is unsure.", "ωB97M-V": 9.86, "PBE0-D3(BJ)": 9.83, "r²SCAN-D4": 9.87, "B2GP-PLYP-D3(BJ)": 10.01, "CCSD(T)": 10.25}, {"member": "e⁻ + Ti(NH2)(NMe2)2 → Ti(NH2)(NMe2)⁺ + NMe2 + 2 e⁻", "ωB97M-V": 9.52, "PBE0-D3(BJ)": 9.45, "r²SCAN-D4": 9.49, "B2GP-PLYP-D3(BJ)": 9.62}, {"member": "e⁻ + Ti(NMe2)3 → Ti(NMe2)2⁺ + NMe2 + 2 e⁻", "ωB97M-V": 9.27, "PBE0-D3(BJ)": 9.16, "r²SCAN-D4": 9.18, "B2GP-PLYP-D3(BJ)": 9.32}], "agreement": {"margin": 0.05, "all methods": {"on_each_member's_sign": {"agree": 3, "disagree": 0}, "on_each_pair's_order": {"agree": 3, "disagree": 0}}, "PBE0-D3(BJ) against ωB97M-V": {"on_each_member's_sign": {"agree": 3, "disagree": 0}, "on_each_pair's_order": {"agree": 3, "disagree": 0}, "mean_difference": -0.07, "mean_absolute_difference_as_percent_of_the_mean_size": 0.7, "mean_absolute_difference_in_changes_between_members_as_percent_of_their_mean_size": 13.6}, "r²SCAN-D4 against ωB97M-V": {"on_each_member's_sign": {"agree": 3, "disagree": 0}, "on_each_pair's_order": {"agree": 3, "disagree": 0}, "mean_difference": -0.0367, "mean_absolute_difference_as_percent_of_the_mean_size": 0.5, "mean_absolute_difference_in_changes_between_members_as_percent_of_their_mean_size": 16.9}, "B2GP-PLYP-D3(BJ) against ωB97M-V": {"on_each_member's_sign": {"agree": 3, "disagree": 0}, "on_each_pair's_order": {"agree": 3, "disagree": 0}, "mean_difference": 0.1, "mean_absolute_difference_as_percent_of_the_mean_size": 1.0, "mean_absolute_difference_in_changes_between_members_as_percent_of_their_mean_size": 16.9}}}, {"quantity": "the threshold at 0 K of dissociative attachment, with the electron on what remains, in eV", "methods_and_checks": ["A threshold is the least energy that an electron has to bring for the parts at rest, with no barrier or resonance calculated, and a negative one means that the step gives out energy. Single points in PySCF, in a triple-zeta basis with diffuse functions (quadruple zeta for CCSD(T)), on ωB97X-D3(BJ) structures, with a shared spin–orbit shift and, unless the value is vertical, zero-point energy. A member may never have been made. Each ion has the lowest form that any start reached. Other isomers weren't searched for, and may lie lower. Thresholds of attachment aren't checked against measurements."], "members": [{"member": "e⁻ + Ti(NH2)2(NMe2) → Ti(NH2)2⁻ + NMe2", "note": "In the reference determinant of CCSD(T), Ti(NH2)2⁻ is a mixture of spins (⟨S²⟩ is 1.18, against 0.75 for a pure doublet), which makes CCSD(T) and B2GP-PLYP-D3(BJ) less sure.", "ωB97M-V": 3.11, "PBE0-D3(BJ)": 3.17, "r²SCAN-D4": 3.24, "B2GP-PLYP-D3(BJ)": 3.37, "CCSD(T)": 3.33}, {"member": "e⁻ + Ti(NH2)(NMe2)2 → Ti(NH2)(NMe2)⁻ + NMe2", "note": "In the reference determinant of B2GP-PLYP-D3(BJ), Ti(NH2)(NMe2)⁻ is a mixture of spins (⟨S²⟩ is 1.39, against 0.75 for a pure doublet), which makes B2GP-PLYP-D3(BJ) less sure.", "ωB97M-V": 3.14, "PBE0-D3(BJ)": 3.17, "r²SCAN-D4": 3.22, "B2GP-PLYP-D3(BJ)": 3.43}, {"member": "e⁻ + Ti(NMe2)3 → Ti(NMe2)2⁻ + NMe2", "note": "In the reference determinant of B2GP-PLYP-D3(BJ), Ti(NMe2)2⁻ is a mixture of spins (⟨S²⟩ is 1.41, against 0.75 for a pure doublet), which makes B2GP-PLYP-D3(BJ) less sure.", "ωB97M-V": 3.17, "PBE0-D3(BJ)": 3.19, "r²SCAN-D4": 3.22, "B2GP-PLYP-D3(BJ)": 3.49}], "agreement": {"margin": 0.05, "all methods": {"on_each_member's_sign": {"agree": 3, "disagree": 0}, "on_each_pair's_order": {"agree": 0, "disagree": 0, "too_close_to_tell": 3}}, "PBE0-D3(BJ) against ωB97M-V": {"on_each_member's_sign": {"agree": 3, "disagree": 0}, "on_each_pair's_order": {"agree": 0, "disagree": 0, "too_close_to_tell": 3}, "mean_difference": 0.0367, "mean_absolute_difference_as_percent_of_the_mean_size": 1.2, "mean_absolute_difference_in_changes_between_members_as_percent_of_their_mean_size": null}, "r²SCAN-D4 against ωB97M-V": {"on_each_member's_sign": {"agree": 3, "disagree": 0}, "on_each_pair's_order": {"agree": 0, "disagree": 0, "too_close_to_tell": 3}, "mean_difference": 0.0867, "mean_absolute_difference_as_percent_of_the_mean_size": 2.8, "mean_absolute_difference_in_changes_between_members_as_percent_of_their_mean_size": null}, "B2GP-PLYP-D3(BJ) against ωB97M-V": {"on_each_member's_sign": {"agree": 3, "disagree": 0}, "on_each_pair's_order": {"agree": 1, "disagree": 0, "too_close_to_tell": 2}, "mean_difference": 0.29, "mean_absolute_difference_as_percent_of_the_mean_size": 9.2, "mean_absolute_difference_in_changes_between_members_as_percent_of_their_mean_size": null}}}]}